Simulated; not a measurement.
{"series": "A free film of a compound in the phase rutile (P4₂/mnm) with (001) faces, 10 layers of cations thick, in a 2×2 cell, at its crystal's own lattice, with 4 × (HF taken up) on each face of the cell", "what_changes": "the compound", "about": "These values are gathered from the members' own records, and the series may have further members that aren't given here. A pair of members is compared in the methods that have both. The methods disagree on it if two put it in opposite orders, each by more than any stated margin, and it's otherwise too close to tell if one is within that margin. Signs are counted likewise. A percentage is null where the mean size is within the margin. Agreement between methods doesn't show that they're right.", "quantities": [{"quantity": "the mean surface energy of its two faces, against free HF at 0 K, in J/m²", "methods_and_checks": ["Single points, in VASP unless another code is named, on r²SCAN+rVV10 structures that the learned potential PET-MAD searched, at 0 K with static nuclei. One-shot HSE06 is HSE06's energy and levels on r²SCAN+rVV10's orbitals, without self-consistency. It hasn't been checked against measurements. A search with twice the effort, from another seed, found a lower form, by over 0.02 J/m², in 3 of 34 films with an ending or moved ions that keep their phase. The largest gain was 0.09 J/m², or 8% of their mean surface energy. The records give the forms so found, but a film with no such start may have missed as much."], "members": [{"member": "TiO2", "r²SCAN+rVV10": 0.113, "r²SCAN": -0.035, "PBEsol": -0.046, "LDA": -0.046, "one-shot HSE06": -0.059}, {"member": "GeO2", "r²SCAN+rVV10": 0.569, "r²SCAN": 0.394, "PBEsol": 0.377, "LDA": 0.399, "one-shot HSE06": 0.369}], "agreement": {"margin": 0.02, "all methods": {"on_each_member's_sign": {"agree": 1, "disagree": 1}, "on_each_pair's_order": {"agree": 1, "disagree": 0}}, "r²SCAN against r²SCAN+rVV10": {"on_each_member's_sign": {"agree": 1, "disagree": 1}, "on_each_pair's_order": {"agree": 1, "disagree": 0}, "mean_difference": -0.161, "mean_absolute_difference_as_percent_of_the_mean_size": 47.4, "mean_absolute_difference_in_changes_between_members_as_percent_of_their_mean_size": 5.9}, "PBEsol against r²SCAN+rVV10": {"on_each_member's_sign": {"agree": 1, "disagree": 1}, "on_each_pair's_order": {"agree": 1, "disagree": 0}, "mean_difference": -0.175, "mean_absolute_difference_as_percent_of_the_mean_size": 51.5, "mean_absolute_difference_in_changes_between_members_as_percent_of_their_mean_size": 7.2}, "LDA against r²SCAN+rVV10": {"on_each_member's_sign": {"agree": 1, "disagree": 1}, "on_each_pair's_order": {"agree": 1, "disagree": 0}, "mean_difference": -0.164, "mean_absolute_difference_as_percent_of_the_mean_size": 48.2, "mean_absolute_difference_in_changes_between_members_as_percent_of_their_mean_size": 2.4}, "one-shot HSE06 against r²SCAN+rVV10": {"on_each_member's_sign": {"agree": 1, "disagree": 1}, "on_each_pair's_order": {"agree": 1, "disagree": 0}, "mean_difference": -0.186, "mean_absolute_difference_as_percent_of_the_mean_size": 54.5, "mean_absolute_difference_in_changes_between_members_as_percent_of_their_mean_size": 6.1}}}, {"quantity": "the film's energy over the compound's usual crystal, against free HF at 0 K, in meV per cation", "methods_and_checks": ["Single points, in VASP unless another code is named, on r²SCAN+rVV10 structures that the learned potential PET-MAD searched, at 0 K with static nuclei. One-shot HSE06 is HSE06's energy and levels on r²SCAN+rVV10's orbitals, without self-consistency. It hasn't been checked against measurements. A search with twice the effort, from another seed, found a lower form, by over 0.02 J/m², in 3 of 34 films with an ending or moved ions that keep their phase. The largest gain was 0.09 J/m², or 8% of their mean surface energy. The records give the forms so found, but a film with no such start may have missed as much."], "members": [{"member": "TiO2", "r²SCAN+rVV10": 29.8, "r²SCAN": -9.1, "PBEsol": -12.1, "LDA": -11.9, "one-shot HSE06": -15.5}, {"member": "GeO2", "r²SCAN+rVV10": 137.8, "r²SCAN": 95.3, "PBEsol": 91.2, "LDA": 96.7, "one-shot HSE06": 89.3}], "agreement": {"margin": 3.0, "all methods": {"on_each_member's_sign": {"agree": 1, "disagree": 1}, "on_each_pair's_order": {"agree": 1, "disagree": 0}}, "r²SCAN against r²SCAN+rVV10": {"on_each_member's_sign": {"agree": 1, "disagree": 1}, "on_each_pair's_order": {"agree": 1, "disagree": 0}, "mean_difference": -40.7, "mean_absolute_difference_as_percent_of_the_mean_size": 48.6, "mean_absolute_difference_in_changes_between_members_as_percent_of_their_mean_size": 3.3}, "PBEsol against r²SCAN+rVV10": {"on_each_member's_sign": {"agree": 1, "disagree": 1}, "on_each_pair's_order": {"agree": 1, "disagree": 0}, "mean_difference": -44.2, "mean_absolute_difference_as_percent_of_the_mean_size": 52.8, "mean_absolute_difference_in_changes_between_members_as_percent_of_their_mean_size": 4.4}, "LDA against r²SCAN+rVV10": {"on_each_member's_sign": {"agree": 1, "disagree": 1}, "on_each_pair's_order": {"agree": 1, "disagree": 0}, "mean_difference": -41.4, "mean_absolute_difference_as_percent_of_the_mean_size": 49.4, "mean_absolute_difference_in_changes_between_members_as_percent_of_their_mean_size": 0.6}, "one-shot HSE06 against r²SCAN+rVV10": {"on_each_member's_sign": {"agree": 1, "disagree": 1}, "on_each_pair's_order": {"agree": 1, "disagree": 0}, "mean_difference": -46.9, "mean_absolute_difference_as_percent_of_the_mean_size": 56.0, "mean_absolute_difference_in_changes_between_members_as_percent_of_their_mean_size": 3.0}}}, {"quantity": "the film's gap, in eV", "methods_and_checks": ["Single points, in VASP unless another code is named, on r²SCAN+rVV10 structures that the learned potential PET-MAD searched, at 0 K with static nuclei. One-shot HSE06 is HSE06's energy and levels on r²SCAN+rVV10's orbitals, without self-consistency. The crystals' ionisation energies in HSE06, one-shot or self-consistent, against 9 from photoemission on oxides and GaN: 7% off on average (our mark is 10%), and 3 are too large in size; the changes between them are 71% off (mark 50%), and 24 of 27 go the right way. This missed our marks. A search with twice the effort, from another seed, found a lower form, by over 0.02 J/m², in 3 of 34 films with an ending or moved ions that keep their phase. The largest gain was 0.09 J/m², or 8% of their mean surface energy. The records give the forms so found, but a film with no such start may have missed as much. With hydrogen on the faces, the levels depend on which of several nearly tied arrangements is lowest. In 33 of our first 94 watered films with several forms, those within 0.1 eV of each other differed by over 0.5 eV in the vacuum's step, and by up to 1.9 eV, or 30% of an ionisation energy. One-shot gaps are wider than self-consistent ones by 10% in TiO2, 32% in CeO2, and within 5% of them in our other compounds that had both."], "members": [{"member": "TiO2", "r²SCAN+rVV10": 2.55, "one-shot HSE06": 4.13}, {"member": "GeO2", "r²SCAN+rVV10": 2.78, "one-shot HSE06": 3.99}], "agreement": {"margin": 0.05, "one-shot HSE06 against r²SCAN+rVV10": {"on_each_member's_sign": {"agree": 2, "disagree": 0}, "on_each_pair's_order": {"agree": 0, "disagree": 1}, "mean_difference": 1.4, "mean_absolute_difference_as_percent_of_the_mean_size": 52.3, "mean_absolute_difference_in_changes_between_members_as_percent_of_their_mean_size": 160.9}}}, {"quantity": "the crystal's ionisation energy through the film's faces, as their mean, in eV", "methods_and_checks": ["Single points, in VASP unless another code is named, on r²SCAN+rVV10 structures that the learned potential PET-MAD searched, at 0 K with static nuclei. One-shot HSE06 is HSE06's energy and levels on r²SCAN+rVV10's orbitals, without self-consistency. The crystals' ionisation energies in HSE06, one-shot or self-consistent, against 9 from photoemission on oxides and GaN: 7% off on average (our mark is 10%), and 3 are too large in size; the changes between them are 71% off (mark 50%), and 24 of 27 go the right way. This missed our marks. A search with twice the effort, from another seed, found a lower form, by over 0.02 J/m², in 3 of 34 films with an ending or moved ions that keep their phase. The largest gain was 0.09 J/m², or 8% of their mean surface energy. The records give the forms so found, but a film with no such start may have missed as much. With hydrogen on the faces, the levels depend on which of several nearly tied arrangements is lowest. In 33 of our first 94 watered films with several forms, those within 0.1 eV of each other differed by over 0.5 eV in the vacuum's step, and by up to 1.9 eV, or 30% of an ionisation energy. One-shot gaps are wider than self-consistent ones by 10% in TiO2, 32% in CeO2, and within 5% of them in our other compounds that had both."], "members": [{"member": "TiO2", "r²SCAN+rVV10": 7.52, "one-shot HSE06": 8.2}, {"member": "GeO2", "r²SCAN+rVV10": 7.69, "one-shot HSE06": 8.59}], "agreement": {"margin": 0.05, "one-shot HSE06 against r²SCAN+rVV10": {"on_each_member's_sign": {"agree": 2, "disagree": 0}, "on_each_pair's_order": {"agree": 1, "disagree": 0}, "mean_difference": 0.79, "mean_absolute_difference_as_percent_of_the_mean_size": 10.4, "mean_absolute_difference_in_changes_between_members_as_percent_of_their_mean_size": 129.4}}}, {"quantity": "the energy of the change from the bare film, against free HF at 0 K, in eV for each (HF taken up)", "methods_and_checks": ["Single points, in VASP unless another code is named, on r²SCAN+rVV10 structures that the learned potential PET-MAD searched, at 0 K with static nuclei. One-shot HSE06 is HSE06's energy and levels on r²SCAN+rVV10's orbitals, without self-consistency. It hasn't been checked against measurements. A search with twice the effort, from another seed, found a lower form, by over 0.02 J/m², in 3 of 34 films with an ending or moved ions that keep their phase. The largest gain was 0.09 J/m², or 8% of their mean surface energy. The records give the forms so found, but a film with no such start may have missed as much."], "members": [{"member": "TiO2", "r²SCAN+rVV10": -2.041, "r²SCAN": -1.927, "PBEsol": -1.782, "LDA": -2.143, "one-shot HSE06": -1.803}, {"member": "GeO2", "r²SCAN+rVV10": -2.413, "r²SCAN": -2.311, "PBEsol": -2.153, "LDA": -2.546, "one-shot HSE06": -2.194}], "agreement": {"margin": 0.03, "all methods": {"on_each_member's_sign": {"agree": 2, "disagree": 0}, "on_each_pair's_order": {"agree": 1, "disagree": 0}}, "r²SCAN against r²SCAN+rVV10": {"on_each_member's_sign": {"agree": 2, "disagree": 0}, "on_each_pair's_order": {"agree": 1, "disagree": 0}, "mean_difference": 0.108, "mean_absolute_difference_as_percent_of_the_mean_size": 4.8, "mean_absolute_difference_in_changes_between_members_as_percent_of_their_mean_size": 3.2}, "PBEsol against r²SCAN+rVV10": {"on_each_member's_sign": {"agree": 2, "disagree": 0}, "on_each_pair's_order": {"agree": 1, "disagree": 0}, "mean_difference": 0.259, "mean_absolute_difference_as_percent_of_the_mean_size": 11.7, "mean_absolute_difference_in_changes_between_members_as_percent_of_their_mean_size": 0.3}, "LDA against r²SCAN+rVV10": {"on_each_member's_sign": {"agree": 2, "disagree": 0}, "on_each_pair's_order": {"agree": 1, "disagree": 0}, "mean_difference": -0.117, "mean_absolute_difference_as_percent_of_the_mean_size": 5.3, "mean_absolute_difference_in_changes_between_members_as_percent_of_their_mean_size": 8.3}, "one-shot HSE06 against r²SCAN+rVV10": {"on_each_member's_sign": {"agree": 2, "disagree": 0}, "on_each_pair's_order": {"agree": 1, "disagree": 0}, "mean_difference": 0.228, "mean_absolute_difference_as_percent_of_the_mean_size": 10.3, "mean_absolute_difference_in_changes_between_members_as_percent_of_their_mean_size": 5.1}}}, {"quantity": "the mean surface stress, in N/m", "methods_and_checks": ["Single points, in VASP unless another code is named, on r²SCAN+rVV10 structures that the learned potential PET-MAD searched, at 0 K with static nuclei. One-shot HSE06 is HSE06's energy and levels on r²SCAN+rVV10's orbitals, without self-consistency. It hasn't been checked against measurements. A search with twice the effort, from another seed, found a lower form, by over 0.02 J/m², in 3 of 34 films with an ending or moved ions that keep their phase. The largest gain was 0.09 J/m², or 8% of their mean surface energy. The records give the forms so found, but a film with no such start may have missed as much."], "members": [{"member": "TiO2", "r²SCAN+rVV10": -1.06}, {"member": "GeO2", "r²SCAN+rVV10": -0.64}]}]}